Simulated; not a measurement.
{"material": "amorphous Al₅₃Hf₂₉Si₁₈ oxide", "nominal_atomic_percent": {"Al": 19.38, "Hf": 10.6, "O": 63.44, "Si": 6.58}, "how_its_cells_were_made": "The learned potential PET-MAD-S 1.6 cooled 6 melts of about 103 atoms (starting temperature 3900 to 4400 K) at 86 to 98 K/ps, with its pressure corrected to DFT's, to 45% of their starting temperature, and then to 300 K in a few ps. VASP, in r²SCAN+rVV10 without spin, then relaxed each glass's atoms and volume at 0 K. Springs kept the hot anions from pairing. So fast a quench leaves more disorder than a real glass has, and the composition may really crystallise or unmix.", "cells": 6, "density": {"method": "The volume that VASP's r²SCAN+rVV10 gave after the learned potential's quench.", "known_error": "It was 4% from the measured density (root mean square) in 45 oxide glasses and dense films.", "g_per_cm3": 5.07}, "thermal_conductivity": {"method": "Calculated by the harmonic theory of Allen and Feldman, in r²SCAN+rVV10 without spin, by our plane-wave PAW DFT code. That relaxed each cell's atoms again at its volume, to 0.003 eV/Å, and found its force constants by perturbation theory, at 500 eV and Γ. They were interpolated to 4×4×4 wavevectors, with the long-ranged forces of the Born charges. A mode's diffusivity sums its couplings to the others by the heat flux, and we gave that sum's delta function a Gaussian's standard deviation of 1.4 meV, which is four spacings of the lower half of the modes. The modes have Bose–Einstein statistics, and the structure is frozen at every temperature. Anharmonicity, the long free paths of sound waves, any electrons' heat and a film's interfaces are left out.", "known_error": "It usually reads low, and it failed its check on films. For about 55 bulk oxide glasses at room temperature, it gave a median 0.8 of the measured value, and 0.65 to 1.1 for eight in ten. About a quarter of those were measured as diffusivities, which we multiplied by our own heat capacities. For 19 oxide and nitride films the median was 0.8 too, but that range was 0.5 to 1.6, and it predicted the changes between one laboratory's films no better than assuming none. In–Zn and In–Ga–Zn oxides read 0.45 to 0.75, and no oxide of Hf or Zr could be checked. Other temperatures are nearly unchecked, and the cold values can be much lower still, as Si₃N₄'s was at 100 K.", "numerical_tests": "In tests on three to fourteen oxide cells each, other k-points, a higher cutoff or HSE06 moved the value at 300 K by under 2%. Twice the atoms moved Al₂O₃'s by 2%, and SiO₂'s by −1 ± 8%. VASP's force constants, with our own sum, agreed within 3% in two cells.", "cautions": ["Some of these results are doubtful; see the notes after them."], "at_300_k_w_per_m_k": 0.907, "its_standard_error_over_the_cells": 0.02, "by_cell_at_300_k_w_per_m_k": {"1": 0.923, "2": 0.941, "3": 0.903, "4": 0.952, "5": 0.893, "6": 0.828}, "thermal_diffusivity_at_300_k_mm2_per_s": 0.387, "by_temperature_w_per_m_k": {"100 K": 0.379, "150 K": 0.567, "200 K": 0.714, "250 K": 0.825, "300 K": 0.907, "400 K": 1.01, "500 K": 1.08, "600 K": 1.12}, "notes_on_the_results": {"cautions": ["In cell 4, some interpolated modes away from Γ are imaginary, and are left out."]}}, "minimum_thermal_conductivity": {"method": "Cahill and Pohl's formula, for comparison, with the speeds of sound from Voigt's averages of VASP's r²SCAN+rVV10 elastic constants. For those a learned potential proposed how the ions follow a strain.", "known_error": "For about 75 oxides and nitrides, the value at 300 K was a median 1.0 times the measured one, and 0.7 to 1.6 for eight in ten. Such cells' Young's moduli average about a fifth under the measured ones, so the speeds are probably a tenth low.", "longitudinal_and_transverse_speeds_km_per_s": [5.86, 3.15], "at_300_k_w_per_m_k": 1.1, "at_high_temperature_w_per_m_k": 1.3}, "thermodynamics": {"method": "Our harmonic sums over the same r²SCAN+rVV10 modes of our DFT code, at constant volume.", "known_error": "They weren't checked against measurements. They leave out anharmonicity, expansion, the glass transition and the configurational entropy.", "heat_capacity_j_per_g_k": {"100 K": 0.16, "150 K": 0.258, "200 K": 0.341, "250 K": 0.409, "300 K": 0.462, "400 K": 0.536, "500 K": 0.582, "600 K": 0.611}, "vibrational_entropy_at_300_k_j_per_k_and_mole_of_atoms": 15.6, "zero_point_energy_mev_per_atom": 86.3}, "vibrations": {"method": "Our sums over the same harmonic r²SCAN+rVV10 modes and Allen–Feldman diffusivities of our DFT code, with the cells pooled. A participation ratio is 1 where all atoms share a mode's energy equally.", "known_error": "They weren't checked against measurements. In four cells of various glasses, VASP's wavenumbers agreed within about 5 cm⁻¹ (root mean square). So small a cell describes the lowest band poorly, and overstates a localised mode's participation ratio.", "columns": ["per cent of the modes", "their mean diffusivity in mm²/s", "per cent of the conductivity at 300 K", "their mean participation ratio at Γ", "per cent of the infrared intensity at Γ, by the Born charges of every cell"], "by_wavenumber_per_cm": {"0 to 100": [5.8, 0.646, 14.3, 0.16, 0.6], "100 to 200": [13.0, 0.429, 20.6, 0.31, 2.8], "200 to 300": [13.8, 0.412, 19.6, 0.44, 5.8], "300 to 400": [14.1, 0.384, 16.7, 0.43, 10.8], "400 to 500": [12.6, 0.348, 11.7, 0.4, 12.8], "500 to 600": [11.2, 0.313, 7.8, 0.36, 15.8], "600 to 700": [8.9, 0.282, 4.6, 0.3, 14.7], "700 to 800": [6.7, 0.245, 2.4, 0.22, 12.1], "800 to 900": [6.0, 0.2, 1.4, 0.15, 9.2], "900 to 1000": [4.7, 0.15, 0.6, 0.1, 7.5], "1000 to 1100": [2.4, 0.153, 0.2, 0.06, 5.1], "1100 to 1200": [0.9, 0.093, 0.0, 0.03, 2.7]}}, "dielectric_response": {"method": "Perturbation theory in r²SCAN+rVV10 by our DFT code, on a shifted 2×2×2 mesh, with the ions' part from the harmonic modes at Γ. One soft mode can dominate that part in a cell, so these are medians over every cell.", "known_error": "These weren't themselves checked against measurements. In 356 oxide cells both constants were a median 2% above those of a method in VASP, whose static constant erred by about 25% against measured oxides. That one was 1.6 to 1.8 times too high for five of nine films with much La or Zr, and only 0.4 to 0.6 of the four highest measured constants, those of Nb₂O₅, SrTa₂O₆, LaLuO₃ and a bismuth borate.", "electronic_dielectric_constant": 3.18, "static_dielectric_constant": 10.7, "mean_born_charges_e": {"Al": 2.89, "Hf": 4.58, "O": -1.99, "Si": 3.35}}, "run_times": ["r²SCAN+rVV10 relaxation, perturbation theory with a field and Allen–Feldman sums in our DFT code, 6 runs (101 to 104 atoms): 486 to 536 s each on 16 vCPUs (AMD EPYC)."]}